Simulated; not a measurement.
{"formula": "Fe4Zn5", "space_group": "I4/mmm", "property": "Bader charges", "method": {"name": "r²SCAN, with Bader's analysis of the density", "program": "our DFT code", "known_error": "In our tests on over 100 crystals, our DFT code's and VASP's mean charges of an element differed by 0.01 e in the median, and by about 0.3 e at most, in perchlorates, where our DFT code's match a calculation with all the electrons."}, "notes": ["A Bader charge is not an oxidation state: in a salt it's usually smaller, and in an alloy it also counts how the atoms share the space.", "Our own script averages the atoms' charges, and gives any maximum of the density on a bond between two like atoms of a non-metal or metalloid to those atoms.", "Electrons between the atoms, as in an electride, count as an atom's unless the density has a maximum there.", "The remaining notes are on the crystal's structure and ground state.", "r²SCAN puts the magnetic metals Cr, Fe and Co too low in energy beside many of their compounds, so one that has been made can seem unstable, most of all where that element is among its competing phases.", "r²SCAN can give a metal moments that are too large, or that the real one lacks, and can choose the wrong order."], "structure": {"cell": {"a": 8.429, "c": 3.249}, "sites": [["Fe", "8i", 0.3411, 0, 0], ["Zn", "2a", 0, 0, 0], ["Zn", "8h", 0.3314, 0.3314, 0]], "relaxed_in": "r²SCAN", "starting_structure": "a calculated one from the Open Quantum Materials Database"}, "values": {"mean_charges_e": {"Fe": 0.09, "Zn": -0.07}, "mean_basin_volumes_Å3": {"Fe": 12.3, "Zn": 13.2}}, "ground_state": {"method": "r²SCAN", "program": "our DFT code", "energy_above_hull_meV_per_atom": 13, "magnetic_order": "ferromagnetic"}, "run_times": {"this_property": ["Our DFT code, r²SCAN single point with Bader charges (9 atoms, 1,080 k-points, spin-polarised): 31 s on 16 vCPUs (AMD EPYC)."]}}